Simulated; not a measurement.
{"formula": "Mg5In", "space_group": "Cm", "property": "electric field gradients and quadrupole couplings", "method": {"name": "r²SCAN", "program": "dft", "known_error": "In our tests on 74 crystals, 83 quadrupole couplings of various elements lay typically 10% from the measured ones, and within 25% four times in five, though small ones can be far off."}, "notes": ["The gradients are for atoms at rest. Vzz is the tensor's principal value of largest size. A coupling is the size of eQVzz/h, for the isotope's tabulated quadrupole moment Q (Stone, IAEA, INDC(NDS)-0833, 2021). A site's number counts its element's sites in the structure's order.", "Spin–orbit coupling is left out, which can move the gradients at and beside In. In our tests it moved some heavy elements' by next to nothing, and Bi's in Bi₂Se₃ by over half."], "caution": "Some of these results are doubtful; see the notes after them.", "structure": {"cell": {"a": 11.677, "b": 3.226, "c": 7.461, "beta": 105.22}, "sites": [["Mg", "2a", 0, 0, 0], ["Mg", "2a", 0.0525, 0, 0.6107], ["Mg", "2a", 0.3311, 0, 0.6665], ["Mg", "2a", 0.385, 0, 0.2743], ["Mg", "2a", 0.6631, 0, 0.3344], ["In", "2a", 0.7213, 0, 0.9445]], "relaxed_in": "r²SCAN", "starting_structure": "a calculated one from the Alexandria database"}, "values": {"sites": {"Mg1": {"Vzz_1e21_V_per_m2": 0.31, "asymmetry": 0.62, "isotope": "25Mg", "quadrupole_coupling_size_MHz": 1.47, "highest_NQR_line_MHz": 0.415}, "Mg2": {"Vzz_1e21_V_per_m2": -0.22, "asymmetry": 0.8, "isotope": "25Mg", "quadrupole_coupling_size_MHz": 1.04, "highest_NQR_line_MHz": 0.285}, "Mg3": {"Vzz_1e21_V_per_m2": -0.3, "asymmetry": 0.39, "isotope": "25Mg", "quadrupole_coupling_size_MHz": 1.43, "highest_NQR_line_MHz": 0.417}, "Mg4": {"Vzz_1e21_V_per_m2": -0.17, "asymmetry": 0.76, "isotope": "25Mg", "quadrupole_coupling_size_MHz": 0.825, "highest_NQR_line_MHz": 0.227}, "Mg5": {"Vzz_1e21_V_per_m2": 0.16, "asymmetry": 0.14, "isotope": "25Mg", "quadrupole_coupling_size_MHz": 0.785, "highest_NQR_line_MHz": 0.235}, "In": {"Vzz_1e21_V_per_m2": 4.8, "asymmetry": 0.46, "Vzz_axis": "along b (towards a neighbouring In)", "isotope": "115In", "quadrupole_coupling_size_MHz": 89.7, "highest_NQR_line_MHz": 14.7}}}, "ground_state": {"method": "r²SCAN", "program": "dft", "energy_above_hull_meV_per_atom": 25, "magnetic_order": "none"}, "notes_on_the_results": {"notes": ["By Löwdin's projections, In's p orbital along the axis of Vzz holds 0.86 electrons, and the two across it 1.24 each on average. These counts move charge from anions to cations, so they compare only between sites with like neighbours, and to about 0.03 electron. In our tests such counts followed large changes of a gradient, but not always those of about 10%.", "At Mg1, Mg2, Mg3, Mg4 and Mg5, a coarser mesh of k-points may change the gradient by up to a quarter, or by 0.04 × 10²¹ V/m² where it is small.", "The remaining notes are on the crystal's structure and ground state.", "Another structure of this formula, one from the Materials Project in space group P-62m, lies 7 meV per atom below the crystal."]}, "run_times": {"this_property": ["r²SCAN single point with electric field gradients, 2 runs (6 atoms): 9 s (1,620 k-points) and 49 s (3,240 k-points) on 16 vCPUs.", "r²SCAN single point (6 atoms, 768 k-points): 17 s on 16 vCPUs (Intel Xeon).", "Together these used 20 vCPU-minutes."]}}